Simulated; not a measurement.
{"material": "amorphous SiO₂/largely crystalline HfO₂ with an oxide layer of 50% Nb and 50% Tm, at 10.9×10¹⁴ cations/cm²", "family": "thinner and thicker dipole layers between amorphous silica and largely crystalline hafnia", "design": {"dopant": "Nb", "codopant": "Tm", "share": 50, "cations": 12}, "added_cations_1e14_per_cm2": {"Nb": 5.44, "Tm": 5.44}, "method": "Learned potentials made this structure. NEP89 quenched the two films, and PET-MAD relaxed them, and then, with every mass set to 25 u, melted the middle of the stack at 5000 K, held it at 3200 K for 4.5 ps, cooled it to 1400 K in 9 ps and then to 100 K, and relaxed it. r²SCAN in our DFT code at 500 eV (PAW, Γ point, dipole correction) then relaxed it for up to 12 steps, towards 0.12 eV/Å. Atoms tagged 0 stayed where the potentials put them, and those tagged 2 moved as one body. The undoped stacks' and crystalline oxides' values were calculated beforehand in our DFT code, with the same PAW files. A threshold shift is the vacuum step of a blank, which is the same stack with a layer of HfO₂, less this stack's. The learned potential is poor for open 4f shells, so it melted Lu in place of Tm, and only the DFT relaxation tells the two apart. There Tm is trivalent, with its 4f electrons held in the core, so their levels are left out of the gap. The blank's layer has as many cations as this one. What HSE06 adds to the blank is taken from a blank with eight. No cell was tested for whether bonds still join the silica to the hafnia.", "check_against_measurements": "At this dose the method failed its check. With La, Al and Y, mean shifts from the blank were 0.37 V off, where predicting no shift gives 0.29, though the three came out in the measured order. From the stack with no layer, which wasn't the check's zero, they were 0.20 V off. The measured values were interpolated or scaled from other doses, and the other elements and quantities are unchecked at this one. No measured shift was compared for Nb. No measured shift was compared for Tm.", "limits": "There is no silicon channel, gate metal or fixed charge, and the layer was put at the interface by hand. The potentials have no explicit long-range electrostatics. PET-MAD's energies favour large dipoles more than r²SCAN's do, so it probably exaggerates differences between layers. The slab's free faces can set its gap. The melt's height is fixed by an assumed volume for each oxide, which the added thickness mostly repeats.", "note": "This is one small glass. Its step scatters from glass to glass by 0.6 to 1.2 V, depending on the layer, so only the mean of many is a prediction. A state's shares are as our DFT code divides it among the atoms, and another division would give other shares.", "caution": "Some of these results are doubtful; see the notes after them.", "zero_of_the_shifts": "The blank only adds HfO₂ to HfO₂, which should shift nothing, yet its vacuum step lies 0.41 ± 0.05 V from that of the stack with no layer, for an unknown cause. So the zero of these shifts is unsure by about that much, and those from the blank were mostly more negative than the measured ones. This layer's mean shift is negative from the blank and positive from the stack with no layer, so the calculation doesn't show which way it moves a threshold.", "threshold_shift_of_all_cells_V": {"mean": -0.107, "standard_error": 0.078, "cells": 128, "mean_from_the_stack_with_no_layer": 0.303}, "r2SCAN": {"vacuum_step_hafnia_less_silica_eV": -2.238, "slab_gap_eV": 2.881, "highest_filled_state_shares": {"Si": 0.03, "O": 0.94, "Hf": 0.0, "Tm": 0.02, "Nb": 0.01}, "lowest_empty_state_shares": {"Si": 0.0, "O": 0.3, "Hf": 0.06, "Tm": 0.0, "Nb": 0.64}, "threshold_shift_V": 0.551, "largest_force_left_eV_per_angstrom": 0.092, "dopants": {"Nb": {"effective_coordination_number": 4.65, "oxygen_bond_angstrom": 1.928, "share_of_its_oxygens_on_Si": 0.28, "share_of_its_oxygens_on_Hf": 0.36}, "Tm": {"effective_coordination_number": 5.3, "oxygen_bond_angstrom": 2.206, "share_of_its_oxygens_on_Si": 0.29, "share_of_its_oxygens_on_Hf": 0.46}}, "Si_O_Si_bridges": 41, "oxygens_on_one_Si": 14, "O_O_bonds": 0}, "structure_from_the_learned_potentials": {"cell_angstrom": [10.5, 10.5, 31.0], "elements": "Si O Si O O O O O O Si O O O O Si Si O Si O Si O O O O Si O Si Si O O Si O O Si Si Si O O O Si O Si O O O Si Si Si Si O O O O O O O O O O O Si Si O O Si O O Si O O O O Hf O O O O O O O O O O O Hf Hf Hf O Hf O O O O O Hf Hf O O Hf O Hf O O O Hf O O O O Hf Hf O O Hf O O O O Hf Hf O O Hf Hf O O Hf O O Hf O O O Hf Hf O O O Hf O Hf O Hf O O O O O Tm Tm O O Nb O Tm O O O Tm O O O Nb O O O O O O Nb O Tm Nb O Nb Tm O O Nb O", "tags": "111010101100101011100001100001100000100110101101111001101110001000011100111121222112111212221112212122221211222122212111211211122111122112212222111111111111111111111111111111111111", "positions_angstrom": [[6.121, 7.911, 11.466], [9.988, 1.284, 10.252], [2.955, 3.288, 14.209], [9.895, 1.526, 6.258], [4.25, 6.386, 18.01], [2.95, 8.216, 5.536], [5.798, 9.474, 12.1], [3.954, 6.67, 8.96], [7.918, 1.781, 12.055], [0.294, 4.113, 15.544], [7.539, 0.433, 5.489], [5.524, 9.154, 5.461], [1.512, 7.024, 11.878], [8.316, 4.594, 7.901], [9.298, 9.396, 14.772], [4.426, 3.384, 8.784], [2.874, 3.13, 12.598], [7.291, 4.232, 9.09], [1.877, 2.074, 10.581], [0.412, 2.685, 6.801], [1.203, 8.597, 7.447], [1.874, 0.763, 8.425], [1.94, 2.366, 6.384], [7.318, 5.405, 10.202], [8.172, 5.93, 11.464], [10.326, 4.081, 6.236], [7.068, 9.426, 5.931], [8.041, 10.284, 8.53], [0.317, 2.795, 8.43], [5.938, 8.091, 9.843], [4.122, 9.715, 11.893], [9.375, 7.399, 7.481], [2.1, 6.208, 7.03], [9.219, 7.242, 5.864], [4.06, 9.236, 6.19], [2.875, 1.327, 7.235], [9.42, 10.287, 16.085], [3.12, 4.274, 8.455], [8.546, 5.795, 5.539], [8.39, 1.567, 10.567], [8.878, 10.194, 13.48], [1.636, 7.568, 6.257], [7.635, 7.44, 11.772], [5.764, 4.244, 8.43], [7.795, 2.897, 9.825], [3.278, 2.233, 11.331], [8.265, 1.59, 6.366], [4.444, 8.207, 9.211], [0.571, 6.747, 10.631], [4.378, 2.946, 10.361], [7.723, 0.095, 10.073], [0.289, 7.352, 5.331], [3.415, 0.221, 6.191], [9.746, 5.929, 11.147], [3.68, 9.038, 10.446], [9.588, 9.929, 8.195], [7.795, 4.994, 12.772], [3.907, 0.811, 11.829], [7.711, 6.011, 18.239], [7.849, 1.303, 7.945], [10.303, 8.498, 8.244], [2.657, 5.803, 8.505], [1.42, 5.88, 9.539], [7.112, 9.356, 7.563], [8.732, 4.411, 6.357], [4.313, 8.902, 7.741], [8.168, 8.371, 5.329], [0.853, 1.651, 9.432], [3.507, 9.051, 13.251], [0.029, 8.053, 9.787], [4.19, 2.051, 7.881], [7.878, 3.098, 5.865], [6.032, 10.227, 17.767], [8.212, 5.553, 15.796], [0.727, 5.43, 21.988], [2.505, 5.36, 20.088], [0.744, 4.305, 25.67], [7.335, 3.356, 17.123], [4.245, 4.306, 25.67], [0.745, 9.555, 25.67], [9.497, 1.896, 23.66], [4.222, 4.815, 22.073], [4.83, 1.4, 18.142], [7.745, 9.554, 25.669], [7.633, 1.391, 20.35], [7.746, 6.819, 20.188], [5.941, 9.165, 21.717], [4.246, 9.554, 25.67], [2.633, 9.142, 21.763], [5.996, 9.871, 23.85], [5.994, 1.898, 23.661], [9.496, 9.871, 23.849], [9.442, 0.309, 20.24], [2.858, 2.526, 20.442], [2.329, 4.066, 21.63], [2.495, 8.404, 25.241], [4.242, 7.114, 25.608], [7.887, 2.969, 21.856], [9.496, 3.154, 25.242], [3.918, 2.172, 14.798], [4.246, 5.739, 24.14], [7.748, 4.305, 25.671], [7.748, 7.112, 25.61], [4.247, 1.864, 25.617], [0.811, 6.723, 20.119], [2.495, 4.623, 23.852], [4.288, 0.245, 22.029], [2.769, 10.336, 20.048], [9.496, 4.618, 23.848], [5.996, 3.154, 25.243], [9.496, 8.403, 25.241], [0.787, 8.153, 21.526], [0.746, 7.112, 25.614], [4.247, 0.492, 24.144], [2.49, 7.15, 23.656], [4.24, 9.226, 17.678], [0.746, 1.864, 25.616], [1.993, 9.045, 16.331], [9.465, 4.142, 21.473], [2.358, 9.083, 18.363], [2.497, 1.902, 23.662], [5.752, 0.057, 15.791], [9.517, 9.322, 21.605], [2.496, 3.156, 25.245], [0.834, 0.082, 22.041], [9.53, 3.709, 14.61], [4.328, 1.23, 20.095], [5.997, 4.622, 23.852], [5.996, 7.147, 23.658], [6.131, 4.077, 21.709], [7.321, 8.61, 17.819], [5.81, 7.653, 20.139], [5.817, 2.464, 20.589], [7.747, 0.489, 24.143], [0.745, 5.741, 24.14], [7.767, 8.221, 21.711], [5.835, 5.153, 20.03], [7.746, 1.862, 25.612], [0.747, 0.491, 24.143], [7.721, 5.522, 21.863], [7.748, 5.738, 24.141], [9.499, 7.147, 23.658], [5.996, 8.404, 25.24], [2.497, 9.875, 23.853], [0.528, 2.974, 21.317], [1.525, 3.233, 15.006], [7.688, 0.771, 18.371], [8.719, 3.145, 19.54], [7.074, 0.564, 13.415], [5.375, 2.474, 16.231], [3.159, 7.06, 15.294], [0.086, 8.361, 14.584], [8.585, 4.263, 17.984], [5.7, 7.234, 15.95], [4.017, 9.057, 15.482], [6.97, 2.436, 14.542], [1.272, 7.322, 18.171], [7.992, 8.344, 14.999], [3.158, 6.802, 13.048], [3.443, 4.874, 14.276], [0.84, 10.38, 18.467], [5.881, 4.668, 15.166], [0.784, 7.488, 16.109], [0.746, 5.682, 15.499], [5.013, 6.956, 12.115], [4.281, 8.201, 22.154], [2.867, 7.832, 20.046], [3.997, 4.116, 16.886], [7.674, 0.185, 22.041], [7.547, 7.251, 16.426], [9.63, 5.497, 19.922], [9.302, 9.766, 18.092], [7.692, 4.16, 14.448], [5.982, 10.353, 20.035], [4.394, 5.584, 15.928], [0.986, 1.18, 20.22], [9.626, 7.674, 16.925], [9.417, 8.066, 19.849], [4.329, 6.356, 19.762], [10.264, 3.917, 17.101]]}, "structure_after_r2SCAN": {"cell_angstrom": [10.5, 10.5, 31.0], "elements": "Si O Si O O O O O O Si O O O O Si Si O Si O Si O O O O Si O Si Si O O Si O O Si Si Si O O O Si O Si O O O Si Si Si Si O O O O O O O O O O O Si Si O O Si O O Si O O O O Hf O O O O O O O O O O O Hf Hf Hf O Hf O O O O O Hf Hf O O Hf O Hf O O O Hf O O O O Hf Hf O O Hf O O O O Hf Hf O O Hf Hf O O Hf O O Hf O O O Hf Hf O O O Hf O Hf O Hf O O O O O Tm Tm O O Nb O Tm O O O Tm O O O Nb O O O O O O Nb O Tm Nb O Nb Tm O O Nb O", "tags": "111010101100101011100001100001100000100110101101111001101110001000011100111121222112111212221112212122221211222122212111211211122111122112212222111111111111111111111111111111111111", "positions_angstrom": [[6.21, 7.918, 11.401], [10.015, 1.29, 10.249], [3.348, 3.32, 14.129], [9.895, 1.526, 6.258], [4.796, 6.472, 17.868], [2.95, 8.216, 5.536], [5.898, 9.469, 12.051], [3.954, 6.67, 8.96], [7.995, 1.814, 12.056], [0.741, 4.235, 15.36], [7.539, 0.433, 5.489], [5.524, 9.154, 5.461], [1.6, 7.042, 11.827], [8.316, 4.594, 7.901], [9.799, 9.428, 14.506], [4.426, 3.384, 8.784], [3.017, 3.157, 12.563], [7.288, 4.231, 9.079], [1.91, 2.106, 10.575], [0.412, 2.685, 6.801], [1.203, 8.597, 7.447], [1.874, 0.763, 8.425], [1.94, 2.366, 6.384], [7.348, 5.43, 10.167], [8.248, 5.952, 11.388], [10.326, 4.081, 6.236], [7.068, 9.426, 5.931], [8.041, 10.284, 8.53], [0.317, 2.795, 8.43], [5.999, 8.076, 9.783], [4.224, 9.72, 11.848], [9.375, 7.399, 7.481], [2.1, 6.208, 7.03], [9.219, 7.242, 5.864], [4.06, 9.236, 6.19], [2.875, 1.327, 7.235], [9.881, 10.348, 15.807], [3.12, 4.274, 8.455], [8.546, 5.795, 5.539], [8.42, 1.583, 10.55], [9.292, 10.186, 13.217], [1.636, 7.568, 6.257], [7.725, 7.461, 11.722], [5.764, 4.244, 8.43], [7.782, 2.902, 9.828], [3.329, 2.222, 11.297], [8.265, 1.59, 6.366], [4.486, 8.19, 9.185], [0.622, 6.771, 10.607], [4.432, 2.94, 10.348], [7.739, 0.109, 10.078], [0.289, 7.352, 5.331], [3.415, 0.221, 6.191], [9.818, 5.929, 11.108], [3.756, 9.028, 10.428], [9.588, 9.929, 8.195], [7.948, 4.988, 12.686], [3.937, 0.797, 11.789], [8.22, 6.192, 18.052], [7.849, 1.303, 7.945], [10.303, 8.498, 8.244], [2.657, 5.803, 8.505], [1.422, 5.872, 9.522], [7.112, 9.356, 7.563], [8.732, 4.411, 6.357], [4.313, 8.902, 7.741], [8.168, 8.371, 5.329], [0.873, 1.663, 9.432], [3.648, 9.03, 13.202], [0.055, 8.074, 9.787], [4.19, 2.051, 7.881], [7.878, 3.098, 5.865], [6.549, 10.306, 17.559], [8.655, 5.551, 15.703], [1.268, 5.651, 21.748], [2.994, 5.512, 19.827], [1.296, 4.563, 25.41], [7.731, 3.486, 17.148], [4.798, 4.564, 25.41], [1.297, 9.812, 25.41], [10.049, 2.154, 23.401], [4.769, 5.148, 21.756], [5.326, 1.48, 17.912], [8.297, 9.811, 25.41], [8.181, 1.576, 20.072], [8.272, 7.028, 19.969], [6.485, 9.366, 21.498], [4.799, 9.812, 25.41], [3.163, 9.357, 21.529], [6.548, 10.129, 23.59], [6.546, 2.156, 23.401], [10.049, 10.129, 23.59], [9.983, 0.491, 19.976], [3.426, 2.728, 20.229], [2.864, 4.266, 21.388], [3.047, 8.662, 24.981], [4.794, 7.372, 25.348], [8.423, 3.176, 21.628], [10.048, 3.412, 24.983], [4.391, 2.239, 14.637], [4.798, 5.997, 23.88], [8.3, 4.563, 25.411], [8.3, 7.37, 25.351], [4.799, 2.122, 25.357], [1.323, 6.912, 19.917], [3.047, 4.881, 23.592], [4.839, 0.487, 21.79], [3.31, 10.524, 19.803], [10.049, 4.876, 23.588], [6.548, 3.412, 24.984], [10.049, 8.661, 24.982], [1.32, 8.373, 21.31], [1.298, 7.37, 25.354], [4.799, 0.75, 23.885], [3.042, 7.408, 23.397], [4.773, 9.298, 17.484], [1.299, 2.121, 25.356], [2.506, 9.154, 16.145], [10.008, 4.322, 21.237], [2.895, 9.219, 18.162], [3.05, 2.159, 23.402], [6.256, 0.072, 15.56], [10.066, 9.536, 21.359], [3.048, 3.414, 24.985], [1.385, 0.318, 21.784], [10.013, 3.853, 14.364], [4.873, 1.412, 19.873], [6.549, 4.88, 23.592], [6.549, 7.405, 23.398], [6.691, 4.258, 21.474], [7.838, 8.709, 17.616], [6.32, 7.798, 20.0], [6.369, 2.648, 20.341], [8.299, 0.747, 23.883], [1.297, 5.999, 23.881], [8.322, 8.444, 21.477], [6.436, 5.304, 19.786], [8.298, 2.12, 25.352], [1.299, 0.749, 23.884], [8.266, 5.731, 21.642], [8.3, 5.996, 23.881], [10.051, 7.405, 23.399], [6.548, 8.662, 24.98], [3.049, 10.133, 23.593], [1.096, 3.186, 21.1], [1.979, 3.274, 15.019], [8.204, 0.89, 18.121], [9.333, 3.283, 19.353], [7.425, 0.488, 13.469], [5.835, 2.599, 16.097], [3.577, 7.085, 15.244], [0.63, 8.448, 14.387], [9.056, 4.434, 17.812], [6.191, 7.283, 15.757], [4.516, 9.067, 15.297], [7.518, 2.423, 14.594], [1.808, 7.46, 17.974], [8.524, 8.339, 14.773], [3.269, 6.793, 12.988], [3.872, 4.893, 14.169], [1.369, 10.509, 18.234], [6.341, 4.678, 15.096], [1.302, 7.587, 15.931], [1.217, 5.791, 15.233], [5.129, 6.945, 12.068], [4.814, 8.467, 21.984], [3.401, 7.984, 19.879], [4.416, 4.198, 16.778], [8.22, 0.414, 21.79], [8.04, 7.31, 16.238], [10.141, 5.676, 19.692], [9.832, 9.897, 17.839], [8.133, 4.155, 14.33], [6.509, 10.511, 19.796], [4.838, 5.638, 15.798], [1.529, 1.392, 19.931], [10.139, 7.752, 16.735], [9.971, 8.249, 19.624], [4.858, 6.451, 19.624], [10.695, 4.051, 16.899]]}, "notes_on_the_results": {"known_limit": "Where our DFT code holds a lanthanide's 4f shell in the core, it uses pslibrary's PAW files with an added f projector. That projector was set by agreement with VASP, so a repeat in VASP isn't wholly independent. "}, "run_times": ["melt and quench of 2 cells with the learned potential PET-MAD, 64 runs (180 atoms): 2,581 to 5,042 s each on 4 vCPUs (AMD EPYC, Intel Xeon).", "r²SCAN relaxation in our DFT code, 128 runs (180 atoms): 157 to 736 s each on 16 vCPUs (AMD EPYC, Intel Xeon).", "HSE06 single point in our DFT code, 4 runs (180 atoms): 952 to 1,019 s each on 16 vCPUs (AMD EPYC)."]}